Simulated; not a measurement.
{"formula": "BaSrRhIn", "space_group": "R3m", "property": "Bader charges", "method": {"name": "r²SCAN+rVV10, with Bader's analysis of the density", "program": "our DFT code", "known_error": "In our tests on over 100 crystals, our DFT code's and VASP's mean charges of an element differed by 0.01 e in the median, and by about 0.3 e at most, in perchlorates, where our DFT code's match a calculation with all the electrons."}, "notes": ["A Bader charge is not an oxidation state: in a salt it's usually smaller, and in an alloy it also counts how the atoms share the space.", "Our own script averages the atoms' charges, and gives any maximum of the density on a bond between two like atoms of a non-metal or metalloid to those atoms.", "Electrons between the atoms, as in an electride, count as an atom's unless the density has a maximum there."], "structure": {"cell": {"a": 4.597, "c": 24.989}, "sites": [["Ba", "3a", 0, 0, 0], ["Sr", "3a", 0, 0, 0.1703], ["Rh", "3a", 0, 0, 0.4204], ["In", "3a", 0, 0, 0.7563]], "relaxed_in": "r²SCAN+rVV10", "starting_structure": "a calculated one from the Alexandria database"}, "values": {"mean_charges_e": {"Ba": 0.92, "Sr": 0.92, "Rh": -1.48, "In": -0.37}, "mean_basin_volumes_Å3": {"Ba": 43.8, "Sr": 41.1, "Rh": 35.5, "In": 32.0}}, "ground_state": {"method": "r²SCAN+rVV10", "program": "our DFT code", "energy_above_hull_meV_per_atom": 91, "magnetic_order": "none"}, "run_times": {"this_property": ["Our DFT code, r²SCAN+rVV10 single point with Bader charges (4 atoms, 1,728 k-points): 56 s on 4 vCPUs (Intel Xeon)."]}}